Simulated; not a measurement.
{"formula": "Hf2NbRh", "space_group": "P4/mmm", "property": "plasma frequency and Fermi velocity", "method": {"name": "r²SCAN", "program": "The DFT code and BoltzTraP2 26.3.1", "known_error": "In our tests on 28 metals, its plasma frequencies missed the measured ones by 13% in the median and were mostly too high, most of all in the magnets Fe and FeSn, at 1.7 and 2.6 times the measured."}, "notes": ["BoltzTraP2 interpolated the bands from 270 irreducible k-points. The sums over the Fermi surface are at 300 K, without spin–orbit coupling. The plasma frequency is Drude's, unscreened. All electrons are taken to have one mean free path λ, which isn't calculated. Correlations that make electrons heavier are left out."], "structure": {"cell": {"a": 4.757, "c": 3.226}, "sites": [["Hf", "2e", 0, 0.5, 0.5], ["Nb", "1a", 0, 0, 0], ["Rh", "1c", 0.5, 0.5, 0]], "relaxed_in": "r²SCAN", "starting_structure": "a calculated one from the Alexandria database"}, "values": {"plasma_frequency_eV": 5.5, "rms_fermi_velocity_1e5_m_per_s": 4.67, "resistivity_times_mean_free_path_1e-16_ohm_m2": 8.21, "lowest_plasma_frequency_eV": 5.1, "highest_plasma_frequency_eV": 6.21, "resistivity_times_mean_free_path_along_best_axis_1e-16_ohm_m2": 6.67, "resistivity_times_mean_free_path_along_worst_axis_1e-16_ohm_m2": 9.28}, "ground_state": {"method": "r²SCAN", "program": "dft", "energy_above_hull_meV_per_atom": 95, "magnetic_order": "none"}, "notes_on_the_results": {"notes": ["The plasma frequency is 5.10 eV in the ab plane and 6.21 along c, with a root mean square of 5.50. On their own k-mesh, these sums have 0.97 states per eV and atom at the Fermi level.", "The resistivity times λ is 9.28 × 10⁻¹⁶ Ω m² in the ab plane and 6.67 along c, with a harmonic mean of 8.21."]}, "run_times": {"this_property": ["r²SCAN single point with band energies, 3 runs (4 atoms, 588 k-points): from 16 s (bands at 110 k-points) to 25 s (bands at 320 k-points) on 4 vCPUs (Intel Xeon), summing to 60 s.", "BoltzTraP2, band interpolation and Boltzmann transport, 2 runs (4 atoms, 6 bands): 8 s (110 irreducible k-points) and 8 s (270 irreducible k-points) on 4 vCPUs (AMD EPYC).", "Together these used 5.1 vCPU-minutes."]}}